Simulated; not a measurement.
{"property": "capture of carriers at a defect's level", "host": "rutile GeO₂", "formula": "GeO2", "space_group": "P4_2/mnm", "defect": "Co on a site of Ge", "symbol": "Co_Ge", "level": "(-1/-2)", "method": "Every value is calculated by DFT, and not measured, in our plane-wave PAW DFT code. Each is under its method's name: the screened hybrid HSE06; DD-r²SCAN, which is r²SCAN with a share of 1/ε∞ = 0.249 of unscreened exact exchange; the middle-range hybrid HISS; or plain r²SCAN, whose gap is too narrow. The cell has 144 sites, on r²SCAN's lattice, with one mean-value k-point and smooth cutoffs centred on 510 eV (HSE06 and HISS) and 540 eV (DD-r²SCAN and r²SCAN). Each charge's start came from a search of many sites, shapes and spins in r²SCAN and HSE06. HSE06 relaxed those starts. To find two states that a downhill path joins, one charge's structure is then given the other charge and relaxed. Each method relaxed both states at those spins, and followed each along the line through the minima, with closed shells kept unpolarised. Lower electronic states were searched for at both minima's structures, and not at the other points. The points take a looser SCF tolerance than the default, which moved a test's energy by under 0.2 meV. Where the carrier leaves its orbital on the defect, the difference of the two curves is extended as a straight line. Levels have Kumagai and Oba's correction (Phys. Rev. B 89, 195205), and count from that method's own band edges. The ions beyond the cell are added, as a second vibration that a point charge displaces, to the relaxation energies, Huang–Rhys factors, light, barriers and cross-sections. Cross-sections follow Alkauskas, Yan and Van de Walle (Phys. Rev. B 90, 075202), on each method's anharmonic curves. All take HSE06's electron–phonon coupling with the bands within 26 meV of the edge, uncorrected for the cell's charge, and a point charge's Sommerfeld factor at HSE06's harmonic mean mass. That analysis is by our own code. There is no spin–orbit coupling, dispersion term, vibrational entropy or narrowing of the gap by vibrations.", "lab_check": {"result": "This kind missed most of the marks that were set before it was compared with measurements. Only its levels passed. The figures are HSE06's, mostly for Si, Ge and GaN, and no gate oxide or silicon nitride was checked.", "levels": "Passed in HSE06 and DD-r²SCAN, and missed in the other two. 55 of 57 were found, and missed by 0.13 eV on average (10% of the gap), and by up to 0.67. DD-r²SCAN's missed by 0.13, HISS's by 0.18 and r²SCAN's by 0.28. Differences within a host missed by 0.14 eV, which is 90% of their mean size, though those over 0.2 eV had the right sign in 93% of pairs. The only three in oxides (Ga₂O₃ and ZnO) were all about 0.4 eV too shallow (34 to 71% of their depth). HSE06's gaps of GaN and AlN are 8% too narrow, and the other hybrids' 5 to 16% too wide. Oxides' gaps may be further off.", "relaxation_energies": "Missed. 20 were too large by 0.17 eV on average (53% of the measured mean), as an offset and not a factor, and the other hybrids' were larger still. In GaN about 0.07 eV of that comes from how the measured ones are defined. Changes within a host were good to 28%, and those over 0.1 eV had the right sign in 96% of pairs. Ten phonon energies were 37% too low, largely as they leave out the ions beyond the cell.", "light": "Missed. All 16 energies were too low, by 0.45 eV on average (17%; DD-r²SCAN's missed by 12% and HISS's by 11%) and by up to 1.3 in ZnO, though changes over 0.2 eV within a host all had the right sign. Ten widths in GaN were within 11% on average, but their order was unreliable.", "cross_sections": "Missed badly. 30 of 44 got a value. The 16 that release under three times their relaxation energy were off by a median factor of 10, and by up to 10⁵. The other 14 were off by a median factor of about 6,000, and by up to 10¹⁰ or more, nearly all too low, as were all 7 at attractive centres.", "barriers": "Missed. The cross-sections' own had a value for only 11, which missed by 0.02 eV on average, or as much as their size. Of the 16 classical barriers on the curves, 8 were under 0.1 eV, and the rest were 0.12 to 2.3 eV. So a high barrier or a small cross-section here doesn't show that the real capture is slow."}, "known_error": "A random sample, of 69 levels of 25 defects, was repeated in HSE06 in a cell about twice as large, at one k-point. In gaps over 2 eV the levels moved by 0.3% of the gap on average, the relaxation energies by 1.5% of their mean and the barriers by 5% of theirs. In narrower gaps those were 1.3%, 7% and 27%, the last mostly in a few cases. Cross-sections typically moved under twofold, but at worst by over 10⁵ (in Ge). By the later, fuller set of those repeats, about one in nine distances between the minima, and one in seven Huang–Rhys factors, moved by 10% or more. Searching 26 crossings in all coordinates changed their barriers by about 20% of their mean, and lowered 5 by over 0.1 eV. In a small cell, VASP's HSE06 repeated 172 sums of the two relaxation energies to 0.3% of their mean in the wider gaps, and to 0.5% in the narrower. In one more it ended in another electronic state, and was 55% higher. A barrier that rests on an extended curve is rough. Searching 47 defects again, with three times the random moves, found a state that was over 0.1 eV lower at 5 of their 154 stable charges (3%), all in oxides.", "definitions": "Q is the mass-weighted distance along the straight line from the higher charge's minimum (x = 0) to the lower's (x = 1). A charge's relaxation energy is its energy at the other's structure above its own minimum. Its phonon energy is from the cell's curvature along Q about that minimum, and its Huang–Rhys factor counts the phonons in its relaxation. A barrier on the curves is the least classical energy at which the two states meet, with the carrier at its band's edge. Tunnelling or a crossing off the line can make a real activation energy far lower, and a repulsive centre's field adds to it. Marcus's is (released − λ)²/4λ, for the mean relaxation energy λ, where the two are within twofold. A capture is inverted if it releases more than the final charge's relaxation energy. Light's energies are vertical ones, between the level and that band's edge. They're given where they lie in the gap and both charges keep the carrier on the defect, and don't show that it glows. A width is at half height, for a Gaussian. It takes one vibration along the line for all those in the cell, and so is narrower than they would give wherever soft and stiff ones both take part. A cross-section is for direct capture by many phonons alone, into one final structure, and is the coefficient over √(3kT/m), with the density-of-states mass. It leaves out capture through excited or hydrogen-like states, other vibrations, Auger capture and light, so a real one can be far larger. The carrier is taken to be in its band, though many oxides trap holes by themselves. A host's atom between the sites, with an empty site beside it, has sometimes just swung aside by about 1 Å, with its bonds whole. A small v is a vacancy.", "notes_with_values_in_HSE06_unless_they_name_another_method": ["Some of these results are doubtful; see the notes after them."], "band_gap_eV": {"HSE06": 3.77, "DD-r²SCAN": 5.0, "HISS": 5.04, "r²SCAN": 2.5}, "level_above_valence_band_eV": {"HSE06": 3.77, "DD-r²SCAN": 4.05, "HISS": 4.05, "r²SCAN": 3.3}, "distance_between_the_minima_u½Å": {"HSE06": 1.22, "DD-r²SCAN": 1.31, "HISS": 1.29, "r²SCAN": 1.16}, "longest_move_of_an_atom_Å": {"HSE06": 0.11, "DD-r²SCAN": 0.12, "HISS": 0.11, "r²SCAN": 0.1}, "part_of_each_relaxation_energy_from_ions_beyond_the_cell_eV": 0.32, "states": [{"charge": -1, "net_spin_μB": 0, "structure_in_HSE06": "One Co lies on a 6-fold site of Ge, with 6 O at 1.89 to 1.92 Å.", "relaxation_energy_eV": {"HSE06": 1.09, "DD-r²SCAN": 1.22, "HISS": 1.23, "r²SCAN": 0.97}, "phonon_energy_meV": {"HSE06": 68, "DD-r²SCAN": 69, "HISS": 70, "r²SCAN": 65}, "Huang_Rhys_factor": {"HSE06": 15.0, "DD-r²SCAN": 17.0, "HISS": 17.0, "r²SCAN": 14.0}}, {"charge": -2, "net_spin_μB": 1, "structure_in_HSE06": "One Co lies on a 6-fold site of Ge, with 6 O at 1.96 to 2.03 Å.", "relaxation_is_a_rough_one_from_an_extended_curve_in": "r²SCAN", "relaxation_energy_eV": {"HSE06": 1.09, "DD-r²SCAN": 1.22, "HISS": 1.24, "r²SCAN": 0.9}, "phonon_energy_meV": {"HSE06": 66, "DD-r²SCAN": 65, "HISS": 67, "r²SCAN": 60}, "Huang_Rhys_factor": {"HSE06": 15.0, "DD-r²SCAN": 17.0, "HISS": 17.0, "r²SCAN": 13.0}}], "electron_capture": {"reaction": "Co_Ge(-1) + e⁻ → Co_Ge(-2)", "centre": "repulsive", "energy_released_eV": {"HSE06": 0.01, "DD-r²SCAN": 0.95, "HISS": 0.99, "r²SCAN": -0.79}, "barrier_on_the_curves_eV": {"DD-r²SCAN": 0.02, "HISS": 0.01}, "Marcus's_barrier_eV": {"HSE06": 0.27, "DD-r²SCAN": 0.02, "HISS": 0.01, "r²SCAN": 0.8}, "absorbed_light_that_frees_the_carrier_eV": {"HSE06": 1.1, "DD-r²SCAN": 2.17, "HISS": 2.22, "r²SCAN": 0.18}, "direct_multiphonon_cross_section_at_300_K_cm²": {"HSE06": 9.4e-21, "DD-r²SCAN": 1e-16, "HISS": 1e-16}, "its_range_among_the_hybrids_in_decades": 4.0, "in_HSE06": {"coupling_eV_per_u½Å": 0.053, "coupling_taken_at": "Co_Ge(-2)", "Sommerfeld_factor_at_300_K": 0.049, "coefficient_at_300_K_cm³_per_s": 2.1e-13, "cross_section_cm²": {"150 K": 2.3e-22, "450 K": 1.1e-19}, "its_activation_energy_near_300_K_eV": 0.16}}, "hole_capture": {"reaction": "Co_Ge(-2) + h⁺ → Co_Ge(-1)", "centre": "attractive", "energy_released_eV": {"HSE06": 3.77, "DD-r²SCAN": 4.05, "HISS": 4.05, "r²SCAN": 3.3}, "Marcus's_barrier_eV": {"HSE06": 1.63, "DD-r²SCAN": 1.64, "HISS": 1.6, "r²SCAN": 1.49}, "emitted_light_eV": {"HSE06": 2.67, "DD-r²SCAN": 2.83, "HISS": 2.82, "r²SCAN": 2.33}, "its_width_at_0_K_eV": {"HSE06": 0.66, "DD-r²SCAN": 0.69, "HISS": 0.7, "r²SCAN": 0.62}, "doubts_on_the_cross_section": "In HSE06 the capture releases over three times its relaxation energy, where one vibration gives far too little, and other routes usually take over. The coupling along the line is very weak, as it is where symmetry forbids it, so other vibrations, or a band just past the edge, may carry the capture. An attractive centre often captures much faster through its hydrogen-like states.", "direct_multiphonon_cross_section_at_300_K_cm²": {"HSE06": "under 1e-24", "DD-r²SCAN": "under 1e-24", "HISS": "under 1e-24", "r²SCAN": "under 1e-24"}, "in_HSE06": {"coupling_eV_per_u½Å": 0.0002, "coupling_taken_at": "Co_Ge(-1)", "Sommerfeld_factor_at_300_K": 28.0}}, "agreement_between_methods": {"the_level_lies": {"in the gap's upper half": "HSE06, DD-r²SCAN and HISS", "outside the gap": "r²SCAN"}, "the_lower_barrier_on_the_curves_is": {"the electron's": "HSE06, DD-r²SCAN, HISS and r²SCAN"}, "the_electron's_capture_is": {"not inverted": "HSE06, DD-r²SCAN, HISS and r²SCAN"}, "the_hole's_capture_is": {"inverted": "HSE06, DD-r²SCAN, HISS and r²SCAN"}, "range_of_λ_among_the_hybrids_as_percent_of_its_mean": 12}, "atoms_in_HSE06": {"orbital_that_takes_the_carrier": "By Löwdin's projections at x = 0.5 and one k-point, which can make like atoms differ, it has 71% on Co1 (mostly d), 7% on O5 (mostly p) and 7% on O6 (mostly p), and 1% on the half of the atoms that is furthest from the defect.", "bonds_and_near_distances_that_change_most_Å_from_-1_to_-2": ["O5–Co1 1.917 → 2.028", "O6–Co1 1.918 → 2.028", "O4–Co1 1.893 → 1.971", "O2–Co1 1.893 → 1.971", "O3–Co1 1.893 → 1.961", "O1–Co1 1.893 → 1.961"], "columns": "atom | place at x = 0, in Å from the defect's middle | move to x = 1, in Å | moments at x = 0 and 1, in μB | Bader charges likewise", "nearest_atoms": ["Co1 | 0.00 0.00 0.00 | 0.00 0.00 0.00 | 0.00 0.88 | 1.62 1.37", "O5 | 1.36 -1.36 0.00 | 0.08 -0.08 0.00 | 0.00 0.03 | -1.24 -1.29", "O6 | -1.36 1.36 0.00 | -0.08 0.08 0.00 | 0.00 0.03 | -1.24 -1.29"]}, "curves_in_HSE06": {"columns": "x | Q in u½Å | the cell's energy in eV above its own minimum, of Co_Ge(-1) | of Co_Ge(-2). Brackets mark a point that the curve leaves out, as one charge's electrons are changing their state there or before it, and a dash one that wasn't obtained.", "points": ["-1.71 | -2.08 | 2.615 | –", "-1.27 | -1.55 | 1.412 | –", "-0.85 | -1.03 | 0.610 | –", "-0.42 | -0.51 | 0.146 | (1.125)", "0.00 | 0.00 | 0.000 | 0.771", "0.25 | 0.30 | 0.050 | 0.432", "0.50 | 0.61 | 0.197 | 0.191", "0.75 | 0.91 | 0.438 | 0.048", "1.00 | 1.22 | 0.771 | 0.000", "1.43 | 1.74 | 1.546 | 0.138", "1.89 | 2.30 | 2.669 | 0.598", "2.37 | 2.88 | 4.116 | 1.398", "2.87 | 3.49 | 5.954 | 2.599"]}, "host_crystal": {"primitive_cell_Å": ["0.0000 0.0000 2.8701", "4.4116 0.0000 0.0000", "0.0000 4.4116 0.0000"], "supercell_matrix": [[3, 0, 2], [-3, 2, 0], [-3, 0, 2]], "nearest_image_Å": 12.3, "means_over_directions_in_r²SCAN": {"optical_permittivity": 4.02, "static_permittivity": 13.1, "mean_longitudinal_optical_phonon_meV": 91}, "masses_of_one_band_and_valley_in_HSE06": {"electron": {"density_of_states": 0.27, "harmonic_mean": 0.27}, "hole": {"density_of_states": 1.3, "harmonic_mean": 1.3}}}, "notes_on_the_results": {"notes_with_values_in_HSE06_unless_they_name_another_method": ["At its own structure Co_Ge(-1) has a lower electronic state than the one whose values are given: by 0.15 eV in DD-r²SCAN (net spin 0 μB) and 0.05 eV in r²SCAN (net spin 0 μB).", "At the other charge's structure Co_Ge(-1) has a lower electronic state than the one whose values are given: by 0.19 eV in HSE06 (net spin 4 μB), 0.59 eV in DD-r²SCAN (net spin 4 μB), 0.25 eV in HISS (net spin 4 μB) and 0.15 eV in r²SCAN (net spin 0 μB).", "This Co_Ge(-2) lies 0.71 eV above the lowest that was found at that charge, which has a net spin of 3 μB against this one's 1. The level between the two charges' lowest states is at 3.06 eV from the valence band's edge.", "At its own structure Co_Ge(-2) has a lower electronic state than the one whose values are given: by 0.64 eV in HSE06 (net spin 3 μB), 0.76 eV in DD-r²SCAN (net spin 3 μB), 0.62 eV in HISS (net spin 3 μB) and 0.41 eV in r²SCAN (net spin 3 μB).", "At the other charge's structure Co_Ge(-2) has a lower electronic state than the one whose values are given: by 0.42 eV in HSE06 (net spin 3 μB), 0.58 eV in DD-r²SCAN (net spin 3 μB) and 0.38 eV in HISS (net spin 3 μB).", "One carrier changes the net spin by only 1 μB, so no single capture joins the two charges' lowest states.", "In HSE06, DD-r²SCAN, HISS and r²SCAN a second electron changes its orbital between the two states, so a real capture probably passes through an excited state.", "In r²SCAN the level lies outside the gap, so one of the two charges would give up its carrier to a band."]}, "run_times": ["HSE06 relaxation and search for lower electronic states in our DFT code, 4 runs (144 atoms): 35 to 77 s each on one H100.", "HSE06 in our DFT code: both charges' relaxations, the points of both curves, and the searches for lower electronic states (144 atoms): 314 s on one H100.", "HSE06 relaxation of the perfect supercell, and band edges in the primitive cell, in our DFT code (144 atoms): 15 s on one H100.", "HSE06 electron–phonon couplings with the band edges in our DFT code (144 atoms): 138 s on one H100.", "DD-r²SCAN in our DFT code: both charges' relaxations, the points of both curves, and the searches for lower electronic states (144 atoms): 657 s on one H100.", "DD-r²SCAN relaxation of the perfect supercell, and band edges in the primitive cell, in our DFT code (144 atoms): 16 s on one H100.", "HISS in our DFT code: both charges' relaxations, the points of both curves, and the searches for lower electronic states (144 atoms): 454 s on one H100.", "HISS relaxation of the perfect supercell, and band edges in the primitive cell, in our DFT code (144 atoms): 26 s on one H100.", "r²SCAN in our DFT code: both charges' relaxations, the points of both curves, and the searches for lower electronic states (144 atoms): 2,612 s on 32 vCPUs (AMD EPYC 9755).", "r²SCAN relaxation of the perfect supercell, and band edges in the primitive cell, in our DFT code (144 atoms): 33 s on 32 vCPUs (Intel Xeon)."]}